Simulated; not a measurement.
{"formula": "MnPt4", "space_group": "I4/m", "property": "altermagnetism and spin splitting", "method": {"name": "r²SCAN", "program": "dft", "known_error": "Its classing of a given order agreed with a second analysis for all 137 antiferromagnets in our tests, so it is as sure as the calculated order and structure."}, "notes": ["The values leave out spin–orbit coupling.", "The remaining notes are on the crystal's structure and ground state.", "r²SCAN can give a metal moments that are too large, or that the real one lacks, and can choose the wrong order."], "structure": {"cell": {"a": 6.203, "c": 3.928}, "sites": [["Mn", "2a", 0, 0, 0], ["Pt", "8h", 0.1995, 0.3953, 0]], "relaxed_in": "r²SCAN", "starting_structure": "a calculated one from the Alexandria database"}, "values": {"is_altermagnet": false, "largest_spin_moment_within_a_sphere_μB": 4.07}, "ground_state": {"method": "r²SCAN", "program": "dft", "energy_above_hull_meV_per_atom": 68, "magnetic_order": "antiferromagnetic"}, "notes_on_the_results": {"notes": ["In the calculated order, spins are parallel out to 3.93 Å, and opposed in half of the Mn–Mn pairs at 4.81 Å and in all at 6.20 Å. The real crystal's pattern can be another.", "It isn't an altermagnet, since a translation takes one spin's atoms to the other's, which makes the two spins' bands the same at every k-point. None of the orders that were searched is one."]}}